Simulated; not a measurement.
{"formula": "Nb6Ru5Cu", "space_group": "Immm", "property": "relaxed structure and formation energy", "method": {"name": "r²SCAN", "program": "dft", "known_error": "On alloys and other crystals with few anions or none in our tests, it missed measured formation enthalpies by 0.05 eV per atom and volumes by 1.5% on average. Its competing phases and elements may have used any of our builds. Put on one zero, their energies agreed within 0.13 meV per atom in nine of ten, but about one magnetic run in fifty ended in another state."}, "notes": ["DFT took every step of the relaxation. No distortion of lower symmetry was looked for, except any that an order of spins or orbitals brings, so the crystal may be unstable against one.", "The hull is built from a list of measured and predicted phases of these elements, in the same method. Most of those were relaxed by a learned potential and then loosely by DFT, which in a few left the potential's cell as it was.", "In our tests the cohesive energies of 22 transition metals missed by 0.4 eV per atom on average, and a compound carries its elements' errors in proportion.", "The states at the Fermi level are averaged over about 0.1 eV.", "A label such as Nb1 counts that element's sites, in the structure's order.", "The formation energy is relative to bcc Nb, hcp Ru and fcc Cu.", "Our list of phases has no other structure of this formula, so none was compared."], "caution": "Some of these results are doubtful; see the notes after them.", "structure": {"cell": {"a": 4.238, "b": 6.959, "c": 12.735}, "sites": [["Nb", "4g", 0, 0.2459, 0], ["Nb", "8l", 0, 0.2537, 0.3338], ["Ru", "2b", 0, 0.5, 0.5], ["Ru", "4i", 0, 0, 0.1719], ["Ru", "4j", 0.5, 0, 0.3421], ["Cu", "2c", 0.5, 0.5, 0]], "relaxed_in": "r²SCAN", "before_relaxation": {"source": "a calculated one from the Alexandria database", "space_group": "Immm", "cell": {"a": 4.237, "b": 7.106, "c": 12.788}, "sites": [["Nb", "4g", 0, 0.2452, 0], ["Nb", "8l", 0, 0.2542, 0.3335], ["Ru", "2b", 0, 0.5, 0.5], ["Ru", "4i", 0, 0, 0.1718], ["Ru", "4j", 0.5, 0, 0.3421], ["Cu", "2c", 0.5, 0.5, 0]]}}, "values": {"formation_energy_eV_per_atom": -0.173, "energy_above_hull_meV_per_atom": 102, "cohesive_energy_eV_per_atom": 6.34, "band_gap_eV": 0.0, "states_at_fermi_level_per_eV_per_atom": 0.9, "unenhanced_sommerfeld_coefficient_mJ_per_K2_per_mol_of_atoms": 2.12, "density_g_per_cm3": 9.96, "volume_Å3_per_atom": 15.65, "magnetic_order": "none", "dimensions_of_bonding": 3, "is_polar": false, "nearest_neighbours_Å": {"Nb–Ru": 2.68, "Nb–Cu": 2.76}, "neighbours": {"Nb1": "6 Ru (2 at 2.68, 2 at 2.72 and 2 at 2.78 Å), 2 Cu at 2.76 Å and 5 Nb (4 at 2.99 and 1 at 3.42 Å)", "Nb2": "7 Ru at 2.71 to 2.82 Å, 1 Cu at 2.76 Å and 5 Nb (2 at 2.99, 2 at 3.01 and 1 at 3.43 Å)", "Ru1": "8 Nb at 2.72 Å and 4 Ru at 3.05 Å", "Ru2": "8 Nb (2 at 2.71, 4 at 2.73 and 2 at 2.78 Å) and 4 Ru (2 at 3.03 and 2 at 3.05 Å)", "Ru3": "8 Nb (2 at 2.68, 4 at 2.76 and 2 at 2.82 Å), 2 Cu at 2.92 Å and 2 Ru at 3.03 Å", "Cu": "8 Nb at 2.76 Å and 4 Ru at 2.92 Å [cuboctahedron]"}, "lowest_mixture_of_other_formulas": [{"formula": "NbRu", "space_group": "Immm", "share_of_atoms": 0.667, "formation_energy_eV_per_atom": -0.309, "structure_is_by_analogy": true}, {"formula": "Nb2Ru", "space_group": "P-3m1", "share_of_atoms": 0.25, "formation_energy_eV_per_atom": -0.275, "structure_is_from": "OQMD"}, {"formula": "Cu", "share_of_atoms": 0.083}], "energy_above_that_mixture_meV_per_atom": 102}, "notes_on_the_results": {"notes": ["Started from a learned potential's guess instead, DFT relaxes the crystal into another form, which isn't clearly lower.", "No lower state came from starting with parallel or opposed spins."]}, "run_times": {"relaxation_and_ground_state": ["The learned potential PET-MAD, first guess at the structure, which DFT may not use (12 atoms): 17 s on 4 vCPUs (AMD EPYC).", "r²SCAN single point, 35 runs (12 atoms): from 18 s (200 k-points, light settings) to 78 s (200 k-points, spin-polarised, light settings) on 4 vCPUs (Intel Xeon), summing to 22 min.", "r²SCAN single point, 7 runs: from 6 s (12 atoms, 480 k-points) to 72 s (24 atoms, 120 k-points, spin-polarised, light settings) on 16 vCPUs, summing to 3.6 min.", "r²SCAN relaxation, 4 runs (12 atoms): from 27 s to 33 s (both of those: 192 k-points, spin-polarised, 8 steps) on 16 vCPUs (Intel Xeon), summing to 2.0 min.", "r²SCAN relaxation (12 atoms, 96 k-points, 5 steps): 21 s on 4 vCPUs (Intel Xeon).", "r²SCAN single point with band energies (12 atoms, 243 k-points, bands at 193 k-points): 11 s on 16 vCPUs (Intel Xeon).", "Together these used 3.0 vCPU-hours."]}}